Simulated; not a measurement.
{"formula": "C18H30O2", "space_group": "P-1", "property": "band gap under pressure", "method": {"name": "r²SCAN+rVV10, from cells of slightly less and more volume with the shape and atoms relaxed, at 0 K", "program": "dft", "known_error": "In our tests of r²SCAN on nine mostly stiff crystals without moments, the gap's dE/d ln V was on average 1.0 eV from the measured one and its dE/dP 7 meV per GPa, though a soft crystal's error per GPa can be many times that."}, "notes": ["Its molecules, chains or layers are only weakly bound to one another, so the modulus, and any slope per GPa, is rough.", "The remaining notes are on the crystal's structure and ground state.", "In a crystal of molecules, the gap in r²SCAN+rVV10 was typically 35 to 45% narrower than by G₀W₀ in our tests."], "caution": "Some of these results are doubtful; see the notes after them.", "values": {"gap_slope_with_pressure_meV_per_GPa": -71.6, "gap_slope_with_log_volume_eV": 0.83, "least_direct_gap_slope_with_log_volume_eV": 0.88, "hydrostatic_bulk_modulus_GPa": 11.6}, "structure": {"cell": {"a": 6.353, "b": 6.401, "c": 10.566, "alpha": 91.88, "beta": 105.73, "gamma": 108.59}, "sites": [["C", "2i", 0.0189, 0.2474, 0.3046], ["C", "2i", 0.1095, 0.3218, 0.9554], ["C", "2i", 0.2429, 0.8619, 0.7143], ["C", "2i", 0.2781, 0.0622, 0.6342], ["C", "2i", 0.3205, 0.6889, 0.6541], ["C", "2i", 0.3331, 0.0908, 0.9388], ["C", "2i", 0.375, 0.9346, 0.8616], ["C", "2i", 0.4549, 0.1515, 0.0733], ["C", "2i", 0.4732, 0.7785, 0.3333], ["H", "2i", -0.0337, 0.359, 0.8886], ["H", "2i", 0.053, 0.4005, 0.2589], ["H", "2i", 0.0507, 0.2387, 0.0346], ["H", "2i", 0.088, 0.1362, 0.262], ["H", "2i", 0.1126, 0.2909, 0.4105], ["H", "2i", 0.1669, 0.1545, 0.649], ["H", "2i", 0.2141, 0.9937, 0.5291], ["H", "2i", 0.2152, 0.637, 0.5506], ["H", "2i", 0.255, 0.4769, -0.0026], ["H", "2i", 0.2946, 0.541, 0.7051], ["H", "2i", 0.3514, 0.8636, 0.3404], ["H", "2i", 0.4147, 0.6914, 0.2326], ["H", "2i", 0.4173, 0.2719, 0.1293], ["H", "2i", 0.4601, 0.6531, 0.4011], ["H", "2i", 0.5028, 0.7536, 0.6562], ["O", "2i", 0.1699, 0.1804, 0.8762]], "relaxed_in": "r²SCAN+rVV10", "starting_structure": "a measured one from the Crystallography Open Database"}, "ground_state": {"method": "r²SCAN+rVV10", "program": "dft", "energy_above_hull_meV_per_atom": 109, "band_gap_eV": 3.57, "magnetic_order": "none"}, "notes_on_the_results": {"notes": ["With 2% less and more volume (steps of 0.02 in ln V), and the shape and atoms relaxed, the pressure changes by +0.26 and −0.21 GPa, which is a bulk modulus of 11.6 GPa. Each 1% of volume changes a by 0.42%, b by 0.29% and c by 0.34%, and the angles too.", "The r²SCAN+rVV10 gap changes by −17 meV when squeezed and by +16 meV when stretched, so dE/d ln V is 0.83 eV and dE/dP is −71.6 meV per GPa.", "The least direct gap changes by −18 meV when squeezed and by +17 meV when stretched, so its dE/d ln V is 0.88 eV and its dE/dP is −75.4 meV per GPa.", "A slope of under 1 eV in the volume is within the method's error, so even its sign is unsure.", "The remaining notes are on the crystal's structure and ground state.", "Its volume ends 6% smaller than in the measured structure from which it began. The calculation leaves out thermal and zero-point expansion."]}, "run_times": {"this_property": ["r²SCAN+rVV10 relaxation in a fixed cell, 11 runs (50 atoms, 108 k-points): from 12 s (1 step) to 91 s (7 steps) on 16 vCPUs, summing to 9.0 min.", "r²SCAN+rVV10 single point with band energies, 3 runs (50 atoms, bands at 78 k-points): from 10 s (24 k-points) to 21 s (32 k-points) on 16 vCPUs (Intel Xeon), summing to 50 s.", "Together these used 2.6 vCPU-hours."]}}